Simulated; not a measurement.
{"formula": "C16H26Co2O4P2", "space_group": "P-1", "property": "relaxed structure and formation energy", "method": {"name": "r²SCAN+rVV10", "program": "dft", "known_error": "On molecular and organic crystals with hydrogen in our tests, none with a Hubbard U, it put 14 formation energies 0.1 eV per atom below their measured enthalpies, and made volumes 5% too small, on average. Its competing phases and elements may have used any of our builds. Put on one zero, their energies agreed within 0.13 meV per atom in nine of ten, but about one magnetic run in fifty ended in another state."}, "notes": ["The hull is built from a list of measured and predicted phases of these elements, in the same method. Most of those were relaxed by a learned potential and then loosely by DFT, which in a few left the potential's cell as it was.", "In our tests the cohesive energies of 22 transition metals missed by 0.4 eV per atom on average, and a compound carries its elements' errors in proportion.", "The formation energy leaves out zero-point energy, which matters with so much hydrogen.", "The cohesive energy is relative to free atoms, and not to free molecules.", "An organic compound can lie far above the hull and still keep, since its bonds change only over high barriers.", "The groups are judged by their atoms' distances, and leave out bonds to metals.", "A label such as H1 counts that element's sites, in the structure's order.", "Our list of phases has no other structure of this formula, so none was compared.", "In a crystal of molecules, the gap in r²SCAN+rVV10 was typically 35 to 45% narrower than by G₀W₀ in our tests."], "values": {"formation_energy_eV_per_atom": -0.245, "energy_above_hull_meV_per_atom": 198, "cohesive_energy_eV_per_atom": 4.5, "band_gap_eV": 2.98, "gap_is_direct": true, "least_direct_gap_eV": 2.98, "density_g_per_cm3": 1.56, "volume_Å3_per_atom": 9.85, "magnetic_order": "none", "covalent_groups_of_non_metals_per_formula_unit": {"C3H9P": 2, "C6H8": 1, "CO": 4}, "dimensions_of_bonding": 0, "is_polar": false, "nearest_neighbours_Å": {"H–C": 1.08, "C–O": 1.16, "C–C": 1.42, "Co–C": 1.73, "C–P": 1.82}, "neighbours": {"Co": "5 C (2 at 1.73 to 1.74 and 3 at 2.01 to 2.09 Å, the nearest two 114° apart) and 1 P at 2.15 Å", "H1, H2, H3, H4, H5, H6, H7, H8, H9, H10, H11, H12 and H13": "1 C at 1.08 to 1.09 Å", "C1 and C2": "1 O at 1.16 Å and 1 Co at 1.73 to 1.74 Å (O–C–Co 173 to 177°)", "C3, C5 and C6": "3 H at 1.09 Å and 1 P at 1.82 Å", "C4 and C8": "2 H at 1.08 Å (114 to 115° apart), 1 C at 1.42 to 1.43 Å and 1 Co at 2.05 to 2.09 Å (C–C–Co 67 to 68°)", "C7": "3 C (1 at 1.42, 1 at 1.43 and 1 at 1.48 Å) and 1 Co at 2.01 Å", "P": "3 C at 1.82 Å and 1 Co at 2.15 Å", "O1 and O2": "1 C at 1.16 Å"}, "lowest_mixture_of_other_formulas": [{"formula": "CH4", "space_group": "I-43m", "share_of_atoms": 0.621, "formation_energy_eV_per_atom": -0.258, "structure_is_from": "the Materials Project"}, {"formula": "C", "share_of_atoms": 0.196}, {"formula": "CoH2P2O7", "space_group": "C2/c", "share_of_atoms": 0.137, "formation_energy_eV_per_atom": -1.898, "structure_is_by_analogy": true}, {"formula": "Co2P", "space_group": "Fm-3m", "share_of_atoms": 0.034, "formation_energy_eV_per_atom": -0.465, "structure_is_by_analogy": true}, {"formula": "CoP", "space_group": "Pnma", "share_of_atoms": 0.011, "formation_energy_eV_per_atom": -0.53, "structure_is_from": "the Materials Project"}], "energy_above_that_mixture_meV_per_atom": 198}, "structure": {"cell": {"a": 6.708, "b": 8.486, "c": 8.972, "alpha": 87.51, "beta": 75.56, "gamma": 84.92}, "sites": [["Co", "2i", 0.2123, 0.1389, 0.1812], ["H", "2i", 0.0145, 0.4904, 0.3574], ["H", "2i", 0.1523, 0.8445, 0.1512], ["H", "2i", 0.1777, 0.5569, 0.1854], ["H", "2i", 0.1739, 0.9382, 0.9619], ["H", "2i", 0.189, 0.2536, 0.5552], ["H", "2i", 0.2316, 0.5948, 0.3647], ["H", "2i", 0.2974, 0.7198, 0.8031], ["H", "2i", 0.3774, 0.9003, 0.3084], ["H", "2i", 0.3763, 0.5209, 0.7487], ["H", "2i", 0.3987, 0.375, 0.5326], ["H", "2i", 0.4054, 0.5889, 0.9254], ["H", "2i", 0.4067, 0.9769, 0.7624], ["H", "2i", 0.4454, 0.1708, 0.4883], ["C", "2i", 0.0073, 0.8882, 0.6712], ["C", "2i", 0.1641, 0.2585, 0.0304], ["C", "2i", 0.1747, 0.5091, 0.3007], ["C", "2i", 0.223, 0.9325, 0.0683], ["C", "2i", 0.3419, 0.2765, 0.4848], ["C", "2i", 0.4132, 0.6219, 0.8054], ["C", "2i", 0.4246, 0.9735, 0.0696], ["C", "2i", 0.4527, 0.9816, 0.2202], ["P", "2i", 0.3295, 0.3206, 0.287], ["O", "2i", 0.1264, 0.3339, 0.9289], ["O", "2i", 0.1633, 0.8956, 0.5803]], "relaxed_in": "r²SCAN+rVV10", "before_relaxation": {"source": "a measured one from the Crystallography Open Database", "space_group": "P-1", "cell": {"a": 6.875, "b": 8.756, "c": 8.95, "alpha": 87.99, "beta": 75.76, "gamma": 85.04}, "sites": [["Co", "2i", 0.2186, 0.1422, 0.1776], ["H", "2i", 0.0448, 0.4923, 0.3524], ["H", "2i", 0.164, 0.865, 0.144], ["H", "2i", 0.184, 0.5449, 0.1912], ["H", "2i", 0.19, 0.941, 0.974], ["H", "2i", 0.2115, 0.264, 0.5445], ["H", "2i", 0.2409, 0.5798, 0.3489], ["H", "2i", 0.3169, 0.7084, 0.8017], ["H", "2i", 0.381, 0.924, 0.298], ["H", "2i", 0.3873, 0.534, 0.7546], ["H", "2i", 0.3898, 0.3749, 0.5228], ["H", "2i", 0.4076, 0.595, 0.9161], ["H", "2i", 0.425, 0.975, 0.767], ["H", "2i", 0.4406, 0.1962, 0.4865], ["C", "2i", 0.0015, 0.8818, 0.6745], ["C", "2i", 0.1705, 0.2551, 0.0222], ["C", "2i", 0.1834, 0.5061, 0.2953], ["C", "2i", 0.2284, 0.9381, 0.0672], ["C", "2i", 0.3452, 0.2852, 0.4822], ["C", "2i", 0.4157, 0.6223, 0.8078], ["C", "2i", 0.4248, 0.9769, 0.0701], ["C", "2i", 0.4507, 0.9882, 0.221], ["P", "2i", 0.3332, 0.323, 0.2832], ["O", "2i", 0.1364, 0.3253, 0.9193], ["O", "2i", 0.1532, 0.8913, 0.5855]]}}, "measured": ["Measured at 150 K: a = 6.875 Å, b = 8.756 Å, c = 8.950 Å, α = 87.99°, β = 75.76° and γ = 85.04° (Aguirre-Etcheverry et al., Organometallics, 2010; COD 4066749). The relaxed volume is 5.3% smaller. In the measured cell, the relaxed fractional coordinates put every atom but H within 0.12 Å of its measured place, and every H within 0.23 Å. A measured place of H is often rough, above all where it was found with X-rays, which hardly see H and put it too near the atom that it is bonded to."], "notes_on_the_results": {"notes": ["DFT reaches this structure both by itself and after a learned potential has taken the relaxation's first steps. No distortion of lower symmetry was looked for, except any that an order of spins or orbitals brings, so the crystal may be unstable against one.", "Its volume ends 5% smaller than in the measured structure from which it began. The calculation leaves out thermal and zero-point expansion.", "The strongest bonds, judged by their lengths, form separate Co₂H₂₆C₁₆P₂O₄ groups, and the shortest contact between those is H–H at 2.31 Å. Between atoms other than H it is C–O at 3.21 Å.", "The formation energy is relative to ferromagnetic fcc Co (lower in r²SCAN+rVV10 than its usual form), H₂ molecules, graphite, black P (measured enthalpies usually start from red P or else from white P, which lies higher) and O₂ molecules.", "The Co₂P in the mixture lies 40 meV per atom below a measured form, which is in space group Pnma (COD 9009202).", "No moments survive from a start with parallel spins.", "The band gap is direct, at the zone-boundary point k = (0.5, 0, 0.5). Here k is in the reciprocal axes of the conventional cell."]}, "run_times": {"relaxation_and_ground_state": ["The learned potential PET-OMat, first guess at the structure, which DFT may not use (50 atoms): 24 s on 4 vCPUs (AMD EPYC).", "r²SCAN+rVV10 single point, 4 runs (50 atoms, 24 k-points, spin-polarised): 15 to 17 s each on 16 vCPUs (AMD EPYC), summing to 63 s.", "r²SCAN+rVV10 relaxation, 4 runs (50 atoms): from 14 s (24 k-points, 2 steps) to 36 s (24 k-points, 13 steps) on 16 vCPUs (AMD EPYC), summing to 93 s.", "r²SCAN+rVV10 single point with band energies, 3 runs (50 atoms, 24 k-points): from 12 s (bands at 15 k-points) to 19 s (bands at 108 k-points) on 16 vCPUs (AMD EPYC), summing to 46 s.", "Together these used 55 vCPU-minutes."]}}